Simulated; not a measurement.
{"series": "on bare monoclinic WO₃(001): M(NMe₂)₄ dissociates at its bond to NMe₂", "what_changes": "the central atom M", "about": "These values are gathered from the members' own records, and the series may have further members that aren't given here. A pair of members is compared in the methods that have both. The methods disagree on it if two put it in opposite orders, each by more than any stated margin, and it's otherwise too close to tell if one is within that margin. Signs are counted likewise. A percentage is null where the mean size is within the margin. Agreement between methods doesn't show that they're right.", "quantities": [{"quantity": "the adsorption energy, in eV", "methods_and_checks": ["Plane-wave PAW DFT on slabs in the DFT code, with no zero-point terms. A learned potential proposed the structures, r²SCAN+rVV10 converged them, and any other method is a single point on those. This sort of step missed our check against measurements. Against 2 measured activation energies of water's and methanol's sticking on Si(001), with zero-point terms added, r²SCAN+rVV10 was off by 0.45 eV on average (123% of their mean size), and too low in each. On the same structures the error was 0.27 eV (74%) in HSE06-D3(BJ), 0.33 eV (92%) in rev-vdW-DF2, 0.15 eV (40%) in RPBE. An apparent activation energy of sticking is only a rough measure of the saddle's energy from the gas. No precursor was checked. RPBE has no dispersion term, so can put a state that dispersion binds, as it does a large adsorbed molecule, far too high. The methods' agreement is therefore also counted without it."], "members": [{"member": "Hf", "note": "Its own record lists a doubt. In its adsorbed state the surface is already a radical, so the gas has begun to react. The program warned of one of its states in HSE06-D3(BJ).", "r²SCAN+rVV10": -2.4, "HSE06-D3(BJ)": -1.24, "rev-vdW-DF2": -1.76, "RPBE": 2.0}, {"member": "Ti", "note": "Its own record lists a doubt. In its adsorbed state the surface is already a radical, so the gas has begun to react. The program warned of one of its states in HSE06-D3(BJ).", "r²SCAN+rVV10": -1.8, "HSE06-D3(BJ)": -1.64, "rev-vdW-DF2": -1.51, "RPBE": 0.32}], "agreement": {"margin": 0.03, "all methods but RPBE": {"on_each_member's_sign": {"agree": 2, "disagree": 0}, "on_each_pair's_order": {"agree": 0, "disagree": 1}}, "all methods": {"on_each_member's_sign": {"agree": 0, "disagree": 2}, "on_each_pair's_order": {"agree": 0, "disagree": 1}}, "HSE06-D3(BJ) against r²SCAN+rVV10": {"on_each_member's_sign": {"agree": 2, "disagree": 0}, "on_each_pair's_order": {"agree": 0, "disagree": 1}, "mean_difference": 0.66, "mean_absolute_difference_as_percent_of_the_mean_size": 31.4, "mean_absolute_difference_in_changes_between_members_as_percent_of_their_mean_size": 166.7}, "rev-vdW-DF2 against r²SCAN+rVV10": {"on_each_member's_sign": {"agree": 2, "disagree": 0}, "on_each_pair's_order": {"agree": 1, "disagree": 0}, "mean_difference": 0.465, "mean_absolute_difference_as_percent_of_the_mean_size": 22.1, "mean_absolute_difference_in_changes_between_members_as_percent_of_their_mean_size": 58.3}, "RPBE against r²SCAN+rVV10": {"on_each_member's_sign": {"agree": 0, "disagree": 2}, "on_each_pair's_order": {"agree": 0, "disagree": 1}, "mean_difference": 3.26, "mean_absolute_difference_as_percent_of_the_mean_size": 155.2, "mean_absolute_difference_in_changes_between_members_as_percent_of_their_mean_size": 380.0}}}, {"quantity": "the reaction energy, in eV", "methods_and_checks": ["Plane-wave PAW DFT on slabs in the DFT code, with no zero-point terms. A learned potential proposed the structures, r²SCAN+rVV10 converged them, and any other method is a single point on those. This sort of step missed our check against measurements. Against 2 measured activation energies of water's and methanol's sticking on Si(001), with zero-point terms added, r²SCAN+rVV10 was off by 0.45 eV on average (123% of their mean size), and too low in each. On the same structures the error was 0.27 eV (74%) in HSE06-D3(BJ), 0.33 eV (92%) in rev-vdW-DF2, 0.15 eV (40%) in RPBE. An apparent activation energy of sticking is only a rough measure of the saddle's energy from the gas. No precursor was checked. RPBE has no dispersion term, so can put a state that dispersion binds, as it does a large adsorbed molecule, far too high. The methods' agreement is therefore also counted without it."], "members": [{"member": "Hf", "note": "Its own record lists a doubt.", "r²SCAN+rVV10": -3.57, "HSE06-D3(BJ)": -2.34, "rev-vdW-DF2": -2.65, "RPBE": 2.14}, {"member": "Ti", "note": "Its own record lists a doubt. In RPBE another of its products lies lower.", "r²SCAN+rVV10": -2.68, "HSE06-D3(BJ)": -1.4, "rev-vdW-DF2": -1.85, "RPBE": 2.87}], "agreement": {"margin": 0.03, "all methods but RPBE": {"on_each_member's_sign": {"agree": 2, "disagree": 0}, "on_each_pair's_order": {"agree": 1, "disagree": 0}}, "all methods": {"on_each_member's_sign": {"agree": 0, "disagree": 2}, "on_each_pair's_order": {"agree": 1, "disagree": 0}}, "HSE06-D3(BJ) against r²SCAN+rVV10": {"on_each_member's_sign": {"agree": 2, "disagree": 0}, "on_each_pair's_order": {"agree": 1, "disagree": 0}, "mean_difference": 1.26, "mean_absolute_difference_as_percent_of_the_mean_size": 40.2, "mean_absolute_difference_in_changes_between_members_as_percent_of_their_mean_size": 5.6}, "rev-vdW-DF2 against r²SCAN+rVV10": {"on_each_member's_sign": {"agree": 2, "disagree": 0}, "on_each_pair's_order": {"agree": 1, "disagree": 0}, "mean_difference": 0.875, "mean_absolute_difference_as_percent_of_the_mean_size": 28.0, "mean_absolute_difference_in_changes_between_members_as_percent_of_their_mean_size": 10.1}, "RPBE against r²SCAN+rVV10": {"on_each_member's_sign": {"agree": 0, "disagree": 2}, "on_each_pair's_order": {"agree": 1, "disagree": 0}, "mean_difference": 5.63, "mean_absolute_difference_as_percent_of_the_mean_size": 180.2, "mean_absolute_difference_in_changes_between_members_as_percent_of_their_mean_size": 18.0}}}]}